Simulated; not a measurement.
{"formula": "C16H12N2O", "space_group": "P-1", "property": "band gap", "method": {"name": "HSE06, without phonons or spin–orbit coupling, but for the values that name the coupling", "program": "dft", "known_error": ""}, "notes": ["Coordinates of k are in the reciprocal axes of the conventional cell."], "structure": {"cell": {"a": 3.912, "b": 11.227, "c": 13.583, "alpha": 85.51, "beta": 88.33, "gamma": 84.05}, "sites": [["C", "2i", 0.0105, 0.2849, 0.3494], ["C", "2i", 0.0262, 0.7262, 0.4738], ["C", "2i", 0.0476, 0.7855, 0.0179], ["C", "2i", 0.0547, 0.2973, 0.1649], ["C", "2i", 0.0686, 0.3337, 0.4384], ["C", "2i", 0.1081, 0.6255, 0.9084], ["C", "2i", 0.1201, 0.1389, 0.0554], ["C", "2i", 0.148, 0.8211, 0.646], ["C", "2i", 0.1591, 0.6674, 0.9998], ["C", "2i", 0.1744, 0.1798, 0.1471], ["C", "2i", 0.2235, 0.4503, 0.2577], ["C", "2i", 0.2312, 0.8737, 0.5544], ["C", "2i", 0.3336, 0.548, 0.2549], ["C", "2i", 0.374, 0.1191, 0.7528], ["C", "2i", 0.4391, 0.6589, 0.2503], ["C", "2i", 0.4702, 0.2404, 0.754], ["H", "2i", 0.02, 0.3096, 0.596], ["H", "2i", 0.0925, 0.8171, 0.0893], ["H", "2i", 0.1096, 0.122, 0.7272], ["H", "2i", 0.1913, 0.4157, 0.4391], ["H", "2i", 0.1943, 0.5337, 0.8933], ["H", "2i", 0.2133, 0.0472, 0.0413], ["H", "2i", 0.2058, 0.8642, 0.7109], ["H", "2i", 0.2886, 0.6081, 0.0568], ["H", "2i", 0.3025, 0.1204, 0.2044], ["H", "2i", 0.3212, 0.9065, 0.3644], ["H", "2i", 0.3512, 0.9567, 0.5512], ["H", "2i", 0.3732, 0.0773, 0.8287], ["O", "2i", 0.397, 0.9555, 0.3043], ["N", "2i", 0.108, 0.3427, 0.2591], ["N", "2i", 0.1729, 0.8292, 0.4687]], "relaxed_in": "r²SCAN+rVV10", "starting_structure": "a measured one from the Crystallography Open Database"}, "values": {"band_gap_eV": 3.73, "gap_type": "indirect", "valence_top_at": "zone-boundary point k = (0.5, 0.5, 0.5)", "conduction_bottom_at": "zone-boundary point k = (0, 0.5, 0)", "least_direct_gap_eV": 3.78, "least_direct_gap_at": "zone-boundary point k = (0, 0.5, 0)", "band_gap_with_spin_orbit_eV": 3.73}, "ground_state": {"method": "r²SCAN+rVV10", "program": "dft", "energy_above_hull_meV_per_atom": 333, "band_gap_eV": 2.96, "magnetic_order": "none"}, "notes_on_the_results": {"notes": ["Spin–orbit coupling doesn't change the gap in r²SCAN on this structure, and so is taken not to change HSE06's."]}, "run_times": {"this_property": ["HSE06 single point with band energies (62 atoms, 20 k-points, bands at 7 k-points): 68 s on 32 vCPUs (Intel Xeon).", "r²SCAN single point, 2 runs (62 atoms): 4 s (16 k-points) and 10 s (80 k-points) on 16 vCPUs (AMD EPYC).", "r²SCAN single point with band energies, 3 runs (62 atoms, 16 k-points): from 20 s (bands at 61 k-points) to 38 s (bands at 71 k-points) on 16 vCPUs (Intel Xeon), summing to 86 s.", "r²SCAN+SOC single point with band energies (62 atoms, 16 k-points, with a search for the band edges over many further k-points): 31 s on 16 vCPUs (Intel Xeon).", "Together these used 71 vCPU-minutes.", "Of these, the runs added for a study of the band edges with spin–orbit coupling (methods run: r²SCAN, r²SCAN+SOC) used 35 vCPU-minutes.", "A calculation may also rest on runs that weren't added for it."]}}